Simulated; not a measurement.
{"formula": "Cs2TlCrCl6", "space_group": "Fm-3m", "property": "orbital make-up of the electronic states", "method": {"name": "r²SCAN+U+rVV10 (U = 1 eV on Cr), with Löwdin's projections of the states", "program": "our DFT code", "known_error": "In our tests on eleven compounds of Cr to Ni, VASP's U, which acts on other orbitals than our DFT code's, gave the d states 1 to 9 points more of the valence edge, in one made the lowest empty state another band's, and moved the d states' centre up by up to 0.4 eV and the anion's p down by up to 0.6 in the five where those were compared, while another choice of orbitals often changes a share by 10 to 60% of itself."}, "notes": ["Our DFT code projects the states on free atoms' orbitals, made orthogonal by Löwdin's method, and our own script averages over energy, so counts and shares are approximate.", "A shell's centre is the mean energy of the middle 80% of its filled states, over all its element's atoms, and its marks are the means around their 10% and 90% points. Its count includes its share of the bonds, so a formally empty shell has one too.", "Energies are from the valence-band top, and states are counted down to −17 eV. A shell may have gaps between its marks, so its centre is a mean and needn't be a level. Weight in a distant band can pull a mark far out, and the centre too.", "The U lowers the filled states of the shell that it acts on and raises the empty ones, so these figures depend on its size.", "The shares of the highest filled and the lowest empty state are means over any states that are degenerate with them. Those within 0.3 eV can differ, since a flatter band nearby can outweigh that state.", "The rest of the states lies in shells that aren't named, such as most elements' outer s, or in no orbital, as between the atoms. Most metals' empty p shells aren't projected on, so their neighbours' counts and shares take in part of that weight.", "The empty d shell of Cs isn't projected on, so the other atoms' shares take in part of that weight.", "These states are calculated without spin–orbit coupling, which would split Cs 5p and Tl 6p.", "The remaining notes are on the crystal's structure and ground state.", "In our tests on five chlorides and bromides, the gap in r²SCAN with a U was up to 1.5 eV too narrow.", "r²SCAN+U+rVV10 can choose the wrong magnetic order, or give one to a crystal that really has none."], "structure": {"cell": {"a": 10.656}, "sites": [["Cs", "8c", 0.25, 0.25, 0.25], ["Tl", "4a", 0, 0, 0], ["Cr", "4b", 0.5, 0.5, 0.5], ["Cl", "24e", 0.2786, 0, 0]], "relaxed_in": "r²SCAN+U+rVV10 (U = 1 eV on Cr)", "starting_structure": "a calculated one from the Alexandria database"}, "values": {"filled_shells": {"Cs 5p": {"electrons_per_atom": 6.0, "centre_eV": -6.76, "lower_mark_eV": -6.8, "upper_mark_eV": -6.7}, "Tl 6s": {"electrons_per_atom": 1.9, "centre_eV": -2.91, "lower_mark_eV": -5.2, "upper_mark_eV": -0.2}, "Tl 6p": {"electrons_per_atom": 0.9, "centre_eV": null, "lower_mark_eV": null, "upper_mark_eV": -1.5}, "Cr 3d": {"electrons_per_atom": 4.5, "centre_eV": -2.18, "lower_mark_eV": -4.6, "upper_mark_eV": -0.6}, "Cl 3p": {"electrons_per_atom": 5.6, "centre_eV": -1.97, "lower_mark_eV": -3.7, "upper_mark_eV": -0.8}}, "shares_within_0.3_eV_of_the_valence_band_top_percent": {"Cl 3p": 53, "Tl 6s": 38, "Cr 3d": 5, "the rest": 4}, "shares_within_0.3_eV_of_the_conduction_band_bottom_percent": {"Cr 3d": 57, "Cl 3p": 26, "Tl 6p": 7, "Tl 6s": 2, "the rest": 7}, "shares_of_the_highest_filled_state_percent": {"Cl 3p": 56, "Tl 6s": 41, "the rest": 3}, "shares_of_the_lowest_empty_state_percent": {"Cr 3d": 60, "Cl 3p": 25, "Tl 6p": 7, "the rest": 8}}, "ground_state": {"method": "r²SCAN+U+rVV10", "program": "our DFT code", "energy_above_hull_meV_per_atom": 6, "magnetic_order": "antiferromagnetic"}, "notes_on_the_results": {"notes": ["Part of Tl 6p lies far down, among the s bands, which pull its lower mark down to −14.3 eV, and can pull its centre too, which comes out at −5.98 eV, so neither is given as a value.", "The highest energy at which Cs 5p holds most of the states is −6.69 eV, and the next band begins 1.10 eV above that."]}, "run_times": {"this_property": ["Our DFT code, r²SCAN+U+rVV10 single point with density of states (20 atoms, 4×4×4 k-mesh, 9×9×9 k-mesh for the density of states, spin-polarised): 98 s on 16 vCPUs (Intel Xeon)."]}}